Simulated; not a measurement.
{"formula": "Ag2NiGaF7", "space_group": "Imma", "property": "electronic permittivity and Born charges", "method": {"name": "HSE06 perturbation theory, with the ions held, on the structure from r²SCAN+U (U = 2.4 eV on Ni), in its magnetic order", "program": "dft", "known_error": "In our tests of HSE06 on 15 magnetic insulators, beside four in which it gave no value or didn't finish, the electronic permittivity was typically 6% from the measured one, and no crystal's mean error was much over 10%, except in two compounds of Eu, whose values were 20 and 51% too high."}, "notes": ["The indices and the reflectance, at normal incidence, hold well below the gap and above the vibrations, and the polarisability is by Clausius and Mossotti's relation. A single permittivity is a mean over directions, and the single index and the reflectance follow from the mean electronic permittivity. The principal indices are listed lowest first, and the birefringence is their spread.", "Tensors have x along a and y in the plane of a and b, and a Born tensor is that of the atom at its site's listed position, with a row for each direction of the field. An element's sites are numbered in the structure's order.", "The structure's stability wasn't tested in HSE06.", "The remaining notes are on the crystal's structure and ground state.", "In our tests on five chlorides and bromides, the gap in r²SCAN with a U was up to 1.5 eV too narrow. We have tested no fluoride, whose gap may be several eV too narrow.", "r²SCAN+U can choose the wrong magnetic order, or give one to a crystal that really has none."], "structure": {"cell": {"a": 7.264, "b": 10.22, "c": 7.688}, "sites": [["Ag", "4a", 0, 0, 0], ["Ag", "4c", 0.25, 0.25, 0.25], ["Ni", "4d", 0.25, 0.25, 0.75], ["Ga", "4b", 0, 0, 0.5], ["F", "4e", 0, 0.25, 0.8532], ["F", "8h", 0, 0.0906, 0.2832], ["F", "16j", 0.1892, 0.114, 0.5715]], "relaxed_in": "r²SCAN+U (U = 2.4 eV on Ni)", "starting_structure": "a calculated one from the Materials Cloud three-dimensional crystals database, as copied in the data set Massive Atomic Diversity"}, "values": {"electronic_permittivity": 2.48, "refractive_index": 1.57, "principal_refractive_indices": [1.57, 1.572, 1.582], "birefringence": 0.012, "reflectance_below_the_gap": 0.05, "electronic_polarisability_Å3_per_formula_unit": 11.3, "electronic_permittivity_tensor": [[2.5, 0, 0], [0, 2.47, 0], [0, 0, 2.46]], "born_charges_e": [{"site": "Ag1", "mean": 1.38, "tensor": [[1.42, 0, 0], [0, 1.29, 0.05], [0, 0.04, 1.44]]}, {"site": "Ag2", "mean": 1.36, "tensor": [[1.47, 0, -0.15], [0, 1.44, 0], [-0.16, 0, 1.18]]}, {"site": "Ni", "mean": 2.2, "tensor": [[2.17, 0, -0.04], [0, 2.18, 0], [-0.04, 0, 2.27]]}, {"site": "Ga", "mean": 3.19, "tensor": [[3.25, 0, 0], [0, 3.19, -0.19], [0, -0.15, 3.12]]}, {"site": "F1", "mean": -1.15, "tensor": [[-1.56, 0, 0], [0, -0.98, 0], [0, 0, -0.91]]}, {"site": "F2", "mean": -1.18, "tensor": [[-1.01, 0, 0], [0, -1.13, 0.17], [0, 0.18, -1.4]]}, {"site": "F3", "mean": -1.15, "tensor": [[-1.18, -0.26, -0.14], [-0.27, -1.21, -0.29], [-0.15, -0.29, -1.07]]}]}, "ground_state": {"method": "r²SCAN+U", "program": "dft", "energy_above_hull_meV_per_atom": 2, "magnetic_order": "antiferromagnetic"}, "run_times": {"this_property": ["HSE06 single point (22 atoms, 16 k-points, spin-polarised): 54 s on 16 vCPUs (AMD EPYC).", "HSE06 DFPT permittivity and Born charges with their ground state (22 atoms, 16 k-points, spin-polarised): 10 min on 32 vCPUs (AMD EPYC).", "Together these used 5.6 vCPU-hours."]}}